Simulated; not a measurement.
{"formula": "La2AsP", "space_group": "R-3m", "property": "band gap", "method": {"name": "HSE06, without phonons or spin–orbit coupling", "program": "dft", "known_error": "In our tests HSE06 closed several narrow gaps, of up to 0.3 eV, and an optical one of 0.75 eV. A zero can also be false where the real crystal has a lower symmetry."}, "caution": "The crystal's structure or ground state is in some doubt; see the notes after the results.", "structure": {"cell": {"a": 4.322, "c": 21.182}, "sites": [["La", "6c", 0, 0, 0.2483], ["As", "3a", 0, 0, 0], ["P", "3b", 0, 0, 0.5]], "relaxed_in": "r²SCAN+rVV10", "starting_structure": "a calculated one from the Alexandria database"}, "values": {"band_gap_eV": 0.0}, "ground_state": {"method": "r²SCAN+rVV10", "program": "dft", "energy_above_hull_meV_per_atom": 2, "band_gap_eV": 0.0, "magnetic_order": "none"}, "notes_on_the_results": {"notes": ["The bands touch, cross or nearly do, so any gap is under 0.05 eV.", "The band edges aren't followed once the gap has closed, so how far the bands overlap or have crossed is unknown.", "The remaining notes are on the crystal's structure and ground state.", "The ground state's bands, in r²SCAN+rVV10, touch or overlap only slightly, and that functional can close a real gap."]}, "run_times": {"this_property": ["HSE06 single point with band energies (4 atoms, 196 k-points, bands at 1 k-point): 18 s on 16 vCPUs (AMD EPYC)."]}}